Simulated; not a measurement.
{"series": "Decomposition of Al(CH3CH(CH2)CH3)2(L) in the gas", "what_changes": "the ligand L", "about": "These values are gathered from the members' own records, and the series may have further members that aren't given here. A pair of members is compared in the methods that have both. The methods disagree on it if two put it in opposite orders, each by more than any stated margin, and it's otherwise too close to tell if one is within that margin. Signs are counted likewise. A percentage is null where the mean size is within the margin. Agreement between methods doesn't show that they're right.", "quantities": [{"quantity": "log10 of the forward rate per second of the first step of decomposition, or of a ceiling on it, at 300 °C", "methods_and_checks": ["Single points in Gaussian bases in the DFT code, on PBE0-D3(BJ) structures, for the single steps that a search with the learned potential OrbMol-v2 found likeliest. Saddles have transition-state theory's rates, and bonds that break without one a ceiling, from rejoining at every collision. The rates are for 10 Pa of the vapour in 100 Pa of N2, and are forward ones alone, so less is lost where the products rejoin. Surfaces, chains and routes of several steps aren't counted, and can be far faster. Against 5 measured rates of silanes' and aluminium alkyls' eliminations at high pressure, the rates were off by a mean factor of 18.1 in ωB97M-V, 19.8 in PBE0-D3(BJ) and 86.0 in r²SCAN-D4. As free-energy barriers, in ωB97M-V, 8 differences between them of over 0.2 eV (0.68 on average) were 29% off, and 100% had the right sign. So ωB97M-V missed our pass mark (tenfold, with differences under 50% off and 85% right in sign). No transition metal's rate was checked, nor the slowing at low pressure."], "members": [{"member": "Al(CH3CH(CH2)CH3)2(CH2CHCH2)", "note": "In ωB97M-V at 300 °C the fastest is Al(CH3CH(CH2)CH3)2(CH2CHCH2) → AlH(CH3CH(CH2)CH3)(CH2CHCH2) + CH3C(CH2)CH3, which has only a ceiling. It's for single molecules, with no oligomer counted. Its own record has doubts.", "ωB97M-V": 2.7, "PBE0-D3(BJ)": 3.1, "r²SCAN-D4": 3.8, "ωB97M(2)": 2.8, "CCSD(T)": 2.9}, {"member": "Al(CH3CH(CH2)CH3)2(CH3)", "note": "In ωB97M-V at 300 °C the fastest is Al(CH3CH(CH2)CH3)2(CH3) → AlH(CH3CH(CH2)CH3)(CH3) + CH3C(CH2)CH3, which has the rate of its saddle. It's for single molecules, with no oligomer counted.", "ωB97M-V": 2.8, "PBE0-D3(BJ)": 3.5, "r²SCAN-D4": 4.6, "ωB97M(2)": 2.5, "CCSD(T)": 2.5}, {"member": "Al(CH3CH(CH2)CH3)2(CH3O)", "note": "In ωB97M-V at 300 °C the fastest is Al(CH3CH(CH2)CH3)2(CH3O) → Al(CH3CH(CH2)CH3)(CH3O)(CH3) + CH3CHCH2, which has the rate of its saddle. It's for single molecules, with no oligomer counted.", "ωB97M-V": -1.9, "PBE0-D3(BJ)": -1.3, "r²SCAN-D4": 0.3, "ωB97M(2)": -2.5, "CCSD(T)": -2.3}, {"member": "Al(CH3CH(CH2)CH3)2(EtCp)", "note": "In ωB97M-V at 300 °C the fastest is Al(CH3CH(CH2)CH3)2(EtCp) → AlH(CH3CH(CH2)CH3)(EtCp) + CH3C(CH2)CH3, which has the rate of its saddle. It's for single molecules, with no oligomer counted.", "ωB97M-V": 0.0, "PBE0-D3(BJ)": 0.9, "r²SCAN-D4": 2.1, "ωB97M(2)": -0.1, "CCSD(T)": 0.0}, {"member": "Al(CH3CH(CH2)CH3)2(Me-amd)", "note": "In ωB97M-V at 300 °C the fastest is Al(CH3CH(CH2)CH3)2(Me-amd) → Al(CH3CH(CH2)CH3)(Me-amd)(CH3) + CH3CHCH2, which has the rate of its saddle. It's for single molecules, with no oligomer counted. Its own record has doubts.", "ωB97M-V": -6.9, "PBE0-D3(BJ)": -6.5, "r²SCAN-D4": -4.9, "ωB97M(2)": -7.5, "CCSD(T)": -7.3}, {"member": "Al(CH3CH(CH2)CH3)2(MeCp)", "note": "In ωB97M-V at 300 °C the fastest is Al(CH3CH(CH2)CH3)2(MeCp) → AlH(CH3CH(CH2)CH3)(MeCp) + CH3C(CH2)CH3, which has the rate of its saddle. It's for single molecules, with no oligomer counted.", "ωB97M-V": -0.1, "PBE0-D3(BJ)": 0.7, "r²SCAN-D4": 1.9, "ωB97M(2)": -0.3, "CCSD(T)": -0.2}, {"member": "Al(CH3CH(CH2)CH3)2(N(CH3)2)", "note": "In ωB97M-V at 300 °C the fastest is Al(CH3CH(CH2)CH3)2(N(CH3)2) → AlH(CH3CH(CH2)CH3)(N(CH3)2) + CH3C(CH2)CH3, which has the rate of its saddle. It's for single molecules, with no oligomer counted.", "ωB97M-V": 0.7, "PBE0-D3(BJ)": 1.4, "r²SCAN-D4": 2.4, "ωB97M(2)": 0.2, "CCSD(T)": 0.1}, {"member": "Al(CH3CH(CH2)CH3)2(acac)", "note": "In ωB97M-V at 300 °C the fastest is Al(CH3CH(CH2)CH3)2(acac) → AlH(CH3CH(CH2)CH3)(acac) + CH3C(CH2)CH3, which has the rate of its saddle. It's for single molecules, with no oligomer counted.", "ωB97M-V": -5.2, "PBE0-D3(BJ)": -4.4, "r²SCAN-D4": -3.5, "ωB97M(2)": -5.4, "CCSD(T)": -5.5}, {"member": "Al(CH3CH(CH2)CH3)2(dmap)", "note": "In ωB97M-V at 300 °C the fastest is Al(CH3CH(CH2)CH3)2(dmap) → AlH(CH3CH(CH2)CH3)(dmap) + CH3C(CH2)CH3, which has the rate of its saddle. It's for single molecules, with no oligomer counted.", "ωB97M-V": -2.9, "PBE0-D3(BJ)": -2.4, "r²SCAN-D4": -1.4, "ωB97M(2)": -3.3, "CCSD(T)": -3.5}, {"member": "Al(CH3CH(CH2)CH3)2(hfac)", "note": "In ωB97M-V at 300 °C the fastest is Al(CH3CH(CH2)CH3)2(hfac) → Al(CH3CH(CH2)CH3)(hfac) + CH3CH(CH2)CH3, which has only a ceiling. It's for single molecules, with no oligomer counted. Its own record has doubts.", "ωB97M-V": -0.8, "PBE0-D3(BJ)": 0.7, "r²SCAN-D4": 1.6, "ωB97M(2)": -1.4}, {"member": "Al(CH3CH(CH2)CH3)2(iPr-amd)", "note": "In ωB97M-V at 300 °C the fastest is Al(CH3CH(CH2)CH3)2(iPr-amd) → AlH(CH3CH(CH2)CH3)(iPr-amd) + CH3C(CH2)CH3, which has the rate of its saddle. It's for single molecules, with no oligomer counted.", "ωB97M-V": -4.5, "PBE0-D3(BJ)": -3.9, "r²SCAN-D4": -3.0, "ωB97M(2)": -4.8}, {"member": "Al(CH3CH(CH2)CH3)2Br", "note": "In ωB97M-V at 300 °C the fastest is Al(CH3CH(CH2)CH3)2Br → AlH(CH3CH(CH2)CH3)Br + CH3C(CH2)CH3, which has the rate of its saddle. It's for single molecules, with no oligomer counted.", "ωB97M-V": 2.4, "PBE0-D3(BJ)": 3.1, "r²SCAN-D4": 4.2, "ωB97M(2)": 2.1, "CCSD(T)": 2.1}, {"member": "Al(CH3CH(CH2)CH3)2Cl", "note": "In ωB97M-V at 300 °C the fastest is Al(CH3CH(CH2)CH3)2Cl → AlH(CH3CH(CH2)CH3)Cl + CH3C(CH2)CH3, which has the rate of its saddle. It's for single molecules, with no oligomer counted.", "ωB97M-V": 2.3, "PBE0-D3(BJ)": 3.0, "r²SCAN-D4": 4.2, "ωB97M(2)": 2.0, "CCSD(T)": 1.9}, {"member": "Al(CH3CH(CH2)CH3)2Cp", "note": "In ωB97M-V at 300 °C the fastest is Al(CH3CH(CH2)CH3)2Cp → AlH(CH3CH(CH2)CH3)Cp + CH3C(CH2)CH3, which has the rate of its saddle. It's for single molecules, with no oligomer counted.", "ωB97M-V": 0.4, "PBE0-D3(BJ)": 1.3, "r²SCAN-D4": 2.4, "ωB97M(2)": 0.3, "CCSD(T)": 0.4}, {"member": "Al(CH3CH(CH2)CH3)2F", "note": "In ωB97M-V at 300 °C the fastest is Al(CH3CH(CH2)CH3)2F → AlH(CH3CH(CH2)CH3)F + CH3C(CH2)CH3, which has the rate of its saddle. It's for single molecules, with no oligomer counted.", "ωB97M-V": 1.8, "PBE0-D3(BJ)": 2.5, "r²SCAN-D4": 3.8, "ωB97M(2)": 1.5, "CCSD(T)": 1.4}, {"member": "Al(CH3CH(CH2)CH3)2I", "note": "In ωB97M-V at 300 °C the fastest is Al(CH3CH(CH2)CH3)2I → AlH(CH3CH(CH2)CH3)I + CH3C(CH2)CH3, which has the rate of its saddle. It's for single molecules, with no oligomer counted.", "ωB97M-V": 2.7, "PBE0-D3(BJ)": 3.4, "r²SCAN-D4": 4.5, "ωB97M(2)": 2.4, "CCSD(T)": 2.4}], "agreement": {"margin": 0.5, "all methods": {"on_each_member's_sign": {"agree": 10, "disagree": 1, "too_close_to_tell": 5}, "on_each_pair's_order": {"agree": 98, "disagree": 0, "too_close_to_tell": 22}}, "PBE0-D3(BJ) against ωB97M-V": {"on_each_member's_sign": {"agree": 12, "disagree": 1, "too_close_to_tell": 3}, "on_each_pair's_order": {"agree": 101, "disagree": 0, "too_close_to_tell": 19}, "mean_difference": 0.725, "mean_absolute_difference_as_percent_of_the_mean_size": 30.4, "mean_absolute_difference_in_changes_between_members_as_percent_of_their_mean_size": 7.3}, "r²SCAN-D4 against ωB97M-V": {"on_each_member's_sign": {"agree": 11, "disagree": 1, "too_close_to_tell": 4}, "on_each_pair's_order": {"agree": 98, "disagree": 0, "too_close_to_tell": 22}, "mean_difference": 1.84, "mean_absolute_difference_as_percent_of_the_mean_size": 77.4, "mean_absolute_difference_in_changes_between_members_as_percent_of_their_mean_size": 9.9}, "ωB97M(2) against ωB97M-V": {"on_each_member's_sign": {"agree": 12, "disagree": 0, "too_close_to_tell": 4}, "on_each_pair's_order": {"agree": 103, "disagree": 0, "too_close_to_tell": 17}, "mean_difference": -0.312, "mean_absolute_difference_as_percent_of_the_mean_size": 13.6, "mean_absolute_difference_in_changes_between_members_as_percent_of_their_mean_size": 6.3}, "CCSD(T) against ωB97M-V": {"on_each_member's_sign": {"agree": 10, "disagree": 0, "too_close_to_tell": 4}, "on_each_pair's_order": {"agree": 74, "disagree": 0, "too_close_to_tell": 17}, "mean_difference": -0.279, "mean_absolute_difference_as_percent_of_the_mean_size": 13.1, "mean_absolute_difference_in_changes_between_members_as_percent_of_their_mean_size": 7.6}}}]}